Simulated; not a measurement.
{"formula": "NaNO2", "space_group": "Imm2", "property": "relaxed structure and ground state", "method": {"name": "optB86b-vdW", "program": "VASP 6.6.1", "in_general": "The crystal is relaxed with density functional theory in VASP, a plane-wave PAW code, using optB86b-vdW, a nonlocal van der Waals functional, with spin. DFT starts from a learned potential's guess (PET-MAD or PET-OMat) where that lies near the starting structure, and from the starting structure too where the guess goes far. A few collinear magnetic orders are tried wherever a moment survives, and the relaxation keeps the starting symmetry unless such an order lowers it. All this is at 0 K, for perfectly ordered crystals, without zero-point energy, spin–orbit coupling or a Hubbard U. VASP gives the energies, forces and stresses, and our own optimiser moves the atoms and the cell, with the stress corrected for the finite cutoff."}, "structure": {"cell": {"a": 3.504, "b": 5.436, "c": 5.539}, "sites": [["Na", "2a", 0, 0, 0], ["N", "2a", 0, 0, 0.463], ["O", "4d", 0, 0.1959, 0.5874]], "relaxed_in": "optB86b-vdW", "starting_structure": "a measured one from the Crystallography Open Database", "before_relaxation": {"space_group": "Imm2", "cell": {"a": 3.502, "b": 5.379, "c": 5.521}, "sites": [["Na", "2a", 0, 0, 0], ["N", "2a", 0, 0, 0.4656], ["O", "4d", 0, 0.1965, 0.5883]]}}, "values": {"volume_Å3_per_atom": 13.19, "density_g_per_cm3": 2.17, "formation_energy_eV_per_atom": -0.999, "band_gap_eV": 2.43, "least_direct_gap_eV": 2.6, "magnetic_order": "none"}, "measured": ["Measured at 30 K: a = 3.502 Å, b = 5.379 Å and c = 5.521 Å (Gohda et al., Acta Crystallographica B, 2000; COD 2101996). The relaxed volume is 1.4% larger. In the measured cell, the relaxed fractional coordinates put every atom within 0.01 Å of its measured place."], "notes_on_the_results": {"notes": ["Relaxed NaNO₂: space group Imm2, 4 atoms in the primitive cell, 13.19 Å³ per atom, 2.17 g/cm³", "Neighbours: Na has 6 O (4 at 2.46 and 2 at 2.52 Å) and 1 N at 2.56 Å [1 more N at 2.97 Å]. N has 2 O at 1.27 Å (114° apart) and 1 Na at 2.56 Å. O has 1 N at 1.27 Å and 3 Na (2 at 2.46 and 1 at 2.52 Å). The shortest Na–Na distance is 3.50 Å.", "Formation energy: −0.999 eV per atom, from bcc Na (space group Im-3m), N₂ molecules and O₂ molecules.", "Magnetism: no moments survive from a start with parallel spins.", "Band gap (optB86b-vdW): 2.43 eV, indirect, from the zone-boundary point k = (0.5, 0.5, 0.5) to a point near k = (0.44, 0, 0). The least direct gap is 2.60 eV, at a point near k = (0.47, 0, 0.02). Here k is in the reciprocal axes of the conventional cell."]}, "run_times": {"this_calculation": ["The learned potential PET-MAD, first guess at the structure, which DFT may not use (4 atoms): 13 s on 4 vCPUs (Intel Xeon).", "VASP, optB86b-vdW single point, 2 runs (4 atoms): 24 s (384 k-points) and 27 s (96 k-points, spin-polarised, light settings) on 16 vCPUs (AMD EPYC).", "The learned potential PET-OMat, finite-difference Hessian to precondition DFT's relaxation (4 atoms): 7 s on 4 vCPUs (AMD EPYC).", "VASP, optB86b-vdW relaxation (4 atoms, 96 k-points, 4 steps): 36 s on 16 vCPUs (AMD EPYC).", "VASP, optB86b-vdW single point with band energies (4 atoms, 180 k-points, bands at 247 k-points): 50 s on 16 vCPUs (AMD EPYC).", "Together these used 38 vCPU-minutes."]}}